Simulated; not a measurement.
{"formula": "CsLi2(OH)3", "space_group": "P2_1/m", "property": "lattice thermal conductivity", "of": {"temperature_K": 600}, "method": {"name": "the phonons' Boltzmann equation with three-phonon, four-phonon and isotope scattering, and wave-like tunnelling between branches, on forces from r²SCAN", "program": "The DFT code, phono3py 4.13 and FourPhonon 1.3, with our own scripts for the force constants", "known_error": "In our tests near 300 K, some in PBEsol, crystals that were too anharmonic for this method or had imaginary modes came out at 0.3 to 4 times the measured value."}, "notes": ["Wavevectors q are in the reciprocal axes of the conventional cell.", "The remaining notes are on the crystal's structure and ground state.", "The gap in r²SCAN is typically 20 to 30% too narrow, by our tests."], "caution": "Some of these results are doubtful; see the notes after them.", "values": {"conductivity_W_per_m_K": null}, "structure": {"cell": {"a": 6.321, "b": 5.291, "c": 6.354, "beta": 106.16}, "sites": [["Cs", "2e", 0.1563, 0.25, 0.2747], ["Li", "4f", 0.3497, 0.0035, 0.8156], ["O", "2e", 0.1182, 0.25, 0.7881], ["O", "2e", 0.5977, 0.25, 0.9295], ["O", "2e", 0.6838, 0.25, 0.4093], ["H", "2e", -0.0066, 0.25, 0.6592], ["H", "2e", 0.6219, 0.25, 0.5312], ["H", "2e", 0.7307, 0.25, 0.8842]], "relaxed_in": "r²SCAN", "starting_structure": "a calculated one from the Materials Project"}, "ground_state": {"method": "r²SCAN", "program": "dft", "energy_above_hull_meV_per_atom": 0, "magnetic_order": "none"}, "notes_on_the_results": {"notes": ["The conductivity isn't settled, since in displacements as large as thermal motion's at 600 K the cubic forces are 38.2% of the harmonic ones, and we trust force constants of the lattice at rest only up to 30%. The fitted force constants give no imaginary phonon.", "Its phonons' widths are on average 67.4% of their frequencies, counting none as over 100%, where we trust this perturbation theory only up to 8%. Without four-phonon scattering, whose calculated rates are unsure once they are so high, the mean width would be 8.6%. The solution itself came to 1.86 W/(m K), as a mean over directions. That and the figures below may be far off, and count as no values. In our tests, crystals that were too anharmonic mostly came out at 0.4 to 0.9 times their measured conductivities, but CuI at 4 times. The force constants were fitted to the forces in 78 randomly displaced supercells, with Born charges found by perturbation theory with r²SCAN.", "By direction, the solution came to 2.67 W/(m K) along a, 0.71 along b and 2.52 along c, and its principal values are 0.71, 1.86 and 3.01. The lowest lies along b.", "The heat capacity is 2.98 MJ/(m³ K). In displacements as large as classical thermal motion's, the cubic forces are 38% of the harmonic ones. The strongest bonds set that figure, which says little of a loosely held atom. Over all the modes, most of which carry little heat, the phonons' widths are on average 67.4% of their frequencies, and would be 8.6% without four-phonon scattering. Four-phonon collisions make 74% of the scattering of those that carry the heat.", "Half of the heat is carried by phonons below 41 cm⁻¹, and nine tenths below 212, in a spectrum that reaches 3819 and whose widest gap runs from 862 to 3673. Half is carried by free paths of over 1.8 nm, in modes that hold 0.60% of the heat capacity. Half is carried by phonons that are faster than 2.1 km/s, and half by those that live longer than 1.0 ps. These medians follow whichever modes still carry the heat, so more scattering can raise them. Those figures are of the mean over directions. In the worst one, half of the heat is carried by modes that hold 1.2% of the heat capacity, and the carriers' velocities have a median component that way of 1.9 km/s, and their lifetimes a median of 0.38 ps. In the best, those are 0.15%, 1.4 km/s and 1.6 ps.", "By frequency, in steps of 50 cm⁻¹ from zero, the shares of the heat are 62, 10, 8, 5, 9 and 2%, with 4% above 300. By branch, counted from the lowest at each wavevector, the first 6 carry 27, 19, 20, 1, 3 and 2%, and the other 48 together 28%.", "These are the 8 modes with the largest shares of the heat on this mesh of 441 wavevectors, each with its number of equivalent wavevectors, its frequency, speed and lifetime, and their joint share: branch 1 at q = (0, 0, 1/7), ×2, 16 cm⁻¹, 2.4 km/s, 7.8 ps, 4.2%; branch 3 at q = (0, 1/9, 0), ×2, 33 cm⁻¹, 4.3 km/s, 2.5 ps, 4.0%; branch 3 at q = (0, 1/9, 1/7), ×4, 41 cm⁻¹, 3.6 km/s, 1.5 ps, 3.0%; branch 1 at q = (0, 1/9, 0), ×2, 15 cm⁻¹, 2.1 km/s, 7.8 ps, 2.9%; branch 3 at q = (1/7, 0, −1/7), ×2, 30 cm⁻¹, 3.2 km/s, 2.3 ps, 2.3%; branch 3 at q = (1/7, 0, 0), ×2, 29 cm⁻¹, 3.6 km/s, 1.8 ps, 2.3%; branch 2 at q = (1/7, 1/9, −1/7), ×4, 27 cm⁻¹, 2.1 km/s, 2.7 ps, 2.0%; branch 3 at q = (0, 0, 1/7), ×2, 29 cm⁻¹, 3.4 km/s, 1.7 ps, 1.9%. The modes nearest Γ also stand for the longer waves that the mesh misses, so their shares, and those of the lowest frequencies, depend on the mesh. The four-phonon rates are sampled at random, so the lifetime and share of a mode that is scattered mostly that way can be far off.", "It would be 37% higher without four-phonon scattering, the same with one isotope of each element, and the same by relaxation times. Tunnelling between modes gives 90% of it, or 1.7 W/(m K), which is left out of the shares of the heat above. In grains of 100 nm, whose walls scatter every phonon, it is 1.85 W/(m K), or 99% as much. That includes 1.7 W/(m K) of tunnelling, which was calculated again with the walls' scattering added to the modes' widths. Of the heat in those grains, tunnelling aside, half is carried below 41 cm⁻¹ and nine tenths below 218, and the lowest three branches carry 65%. With tunnelling, the conductivity within such a grain is 2.66 W/(m K) along a, 0.70 along b and 2.51 along c. Tunnelling isn't calculated again for the mean values without four-phonon scattering and with one isotope of each element, but is held at 1.7 W/(m K).", "By the fitted force constants, the lowest optical mode at Γ is 56 cm⁻¹, with 89% of its kinetic energy on Cs; and the lowest mode of the waves that double the cell, at q = (1/2, 0, 0), is 42 cm⁻¹, moving the atoms mostly along c, with 90% of its kinetic energy on Cs. A mode can be low because its atoms are heavy, so these shares needn't show which atom is held most loosely.", "At 600 K its phonons are strongly damped. Heat then also shifts their frequencies, which is left out, and can change the value by a third or more. The widths and the four-phonon share may be too high, and the conductivity too low, since the crystal has stiff bonds, with phonons up to 3819 cm⁻¹, and where such bonds swing, as in a molecular ion, this method can overstate four-phonon scattering. Hydrogen's zero-point motion is large, and its effect on the force constants is left out. In our test, r²SCAN gave LiH 1.5 times its measured conductivity, and NaH 3 times a pressed pellet's.", "A separate calculation of its harmonic spectrum, by frozen waves, found no imaginary mode at its own wavevectors.", "The remaining notes are on the crystal's structure and ground state.", "Learned potentials relaxed some other structures of this formula and put them higher, and DFT didn't calculate them, so one may still be lower."]}, "run_times": {"this_property": ["Drawing of randomly displaced supercells: 2 s on 4 vCPUs (AMD EPYC).", "r²SCAN single point, 54 runs: from 5 s (90 atoms, 4 k-points) to 11 s (90 atoms, 9 k-points) on 16 vCPUs (AMD EPYC), summing to 6.9 min.", "r²SCAN single point, 28 runs: from 9 s (54 atoms, 6 k-points) to 16 s (54 atoms, 2×2×2 k-mesh) on 4 vCPUs (AMD EPYC), summing to 5.7 min.", "r²SCAN DFPT permittivity and Born charges with their ground state (18 atoms, 54 k-points, further k-points of its own for the field's response): 12 s on 16 vCPUs (AMD EPYC).", "phono3py and FourPhonon, phonon Boltzmann transport with three-phonon scattering and randomly sampled four-phonon processes, after a fit of force constants to given forces (18 atoms, 441 three-phonon q-points): 6.9 min on 16 vCPUs (AMD EPYC).", "Together these used 4.1 vCPU-hours."]}}